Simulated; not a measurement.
{"formula": "Sr2Ge", "space_group": "Pnma", "property": "Seebeck coefficient against doping and temperature", "of": {"carriers": "holes"}, "method": {"name": "Boltzmann equation at a constant relaxation time, on r²SCAN's bands with spin–orbit coupling", "program": "The DFT code and BoltzTraP2 26.3.1", "known_error": "In our tests on 18 doped crystals with gaps under 1 eV in r²SCAN, it missed 76 measured coefficients by 24 μV/K in the median, and nine in ten by under 100. Our checks add no k-points between the lines that a note describes, so a value can occasionally be off by several times what they show, above all where many bands cross near an edge, as in a supercell."}, "notes": ["Each mass is that of one parabolic band with as many holes and the same conductivity or Seebeck coefficient. Those are of the holes alone, and count the undoped crystal's own among them.", "The values without an axis are for grains of all orientations side by side.", "While one sign of carrier conducts, the coefficient depends on how the relaxation time changes with energy, and not on its length. The second set of values has scattering in proportion to the density of states, which in doped crystals missed measurements by more, nearly always falling short, and sometimes had the wrong sign.", "The highest power factor is sought among the dopings of 10¹⁷ to 10²¹ per cm³ that give the coefficient the carriers' own sign, and leave the Fermi level within 0.5 eV of the gap.", "Doping only moves the Fermi level in the static crystal's bands, which is crude at 10²¹ per cm³. Phonon drag and polarons are left out, and whether the crystal can be so doped or so heated isn't calculated."], "caution": "Some of these results are doubtful; see the notes after them.", "values": {"net_doping_per_cm3": [1e+18, 1e+19, 1e+20, 1e+21], "seebeck_coefficient_microvolt_per_K": {"300 K": [552, 356, 169, 39], "600 K": [614, 451, 258, 97], "900 K": [-178, 380, 322, 146]}, "seebeck_coefficient_with_scattering_by_density_of_states_microvolt_per_K": {"300 K": [484, 289, 114, -24], "600 K": [296, 382, 192, 17], "900 K": [-383, -142, 236, 65]}, "seebeck_coefficient_by_axis_microvolt_per_K": {"a": {"300 K": [559, 360, 168, 22], "600 K": [623, 440, 244, 69], "900 K": [-5, 423, 298, 113]}, "b": {"300 K": [545, 349, 168, 42], "600 K": [605, 452, 259, 100], "900 K": [-217, 354, 324, 149]}, "c": {"300 K": [570, 373, 186, 89], "600 K": [632, 501, 310, 167], "900 K": [-285, 362, 386, 212]}}, "conductivity_over_relaxation_time_1e18_per_ohm_m_s": {"300 K": [0.045, 0.44, 4.0, 20], "600 K": [0.028, 0.27, 2.5, 15], "900 K": [0.14, 0.19, 1.6, 11]}, "conductivity_over_relaxation_time_by_axis_1e18_per_ohm_m_s": {"a": {"300 K": [0.056, 0.56, 5.2, 23], "600 K": [0.034, 0.33, 3.1, 17], "900 K": [0.097, 0.2, 1.8, 12]}, "b": {"300 K": [0.068, 0.67, 5.9, 30], "600 K": [0.042, 0.4, 3.7, 23], "900 K": [0.24, 0.29, 2.4, 17]}, "c": {"300 K": [0.0096, 0.095, 0.92, 6.0], "600 K": [0.0077, 0.073, 0.71, 5.9], "900 K": [0.07, 0.074, 0.58, 5.2]}}, "undoped_seebeck_coefficient_microvolt_per_K": {"600 K": -293, "900 K": -267}, "undoped_seebeck_coefficient_with_scattering_by_density_of_states_microvolt_per_K": {"600 K": -561, "900 K": -375}, "undoped_seebeck_coefficient_by_axis_microvolt_per_K": {"a": {"600 K": -14, "900 K": -128}, "b": {"600 K": -359, "900 K": -291}, "c": {"600 K": -450, "900 K": -354}}, "undoped_conductivity_over_relaxation_time_1e18_per_ohm_m_s": {"600 K": 0.0096, "900 K": 0.16}, "undoped_conductivity_over_relaxation_time_by_axis_1e18_per_ohm_m_s": {"a": {"600 K": 0.0067, "900 K": 0.1}, "b": {"600 K": 0.018, "900 K": 0.28}, "c": {"600 K": 0.0044, "900 K": 0.083}}, "undoped_carriers_of_each_sign_per_cm3": {"600 K": 8.7e+16, "900 K": 1.8e+18}, "fermi_level_below_the_valence_band_top_eV": {"300 K": [-0.1, -0.04, 0.03, 0.16], "600 K": [-0.28, -0.16, -0.03, 0.12], "900 K": [-0.42, -0.31, -0.13, 0.07]}, "conductivity_mass_in_electron_masses": {"300 K": [0.63, 0.64, 0.7, 1.4], "600 K": [1.0, 1.1, 1.1, 1.8], "900 K": [1.7, 1.7, 1.8, 2.5]}, "seebeck_mass_in_electron_masses": {"300 K": [1.6, 1.6, 1.6, 1.3], "600 K": [1.7, 1.7, 1.7, 1.7], "900 K": [1.9, 1.9, 1.9, 2.0]}, "highest_power_factor_over_relaxation_time_1e10_W_per_m_K2_s": {"300 K": 12, "600 K": 20, "900 K": 26}, "doping_at_that_power_factor_per_cm3": {"300 K": 1e+20, "600 K": 3e+20, "900 K": 6e+20}, "seebeck_coefficient_at_that_power_factor_microvolt_per_K": {"300 K": 164, "600 K": 177, "900 K": 181}, "gap_of_these_bands_eV": 0.67}, "structure": {"cell": {"a": 8.161, "b": 5.166, "c": 9.586}, "sites": [["Sr", "4c", 0.018, 0.25, 0.1737], ["Sr", "4c", 0.1502, 0.25, 0.5793], ["Ge", "4c", 0.2533, 0.25, 0.8994]], "relaxed_in": "r²SCAN", "starting_structure": "a measured one from the Crystallography Open Database"}, "ground_state": {"method": "r²SCAN", "program": "dft", "energy_above_hull_meV_per_atom": 0, "magnetic_order": "none"}, "notes_on_the_results": {"notes": ["The undoped crystal's own electrons and holes change the coefficient by 10 μV/K or more up to 10¹⁸ per cm³ at 600 K and up to 10¹⁹ at 900 K, and the second set's often at heavier doping and lower temperature too. Those values, of which some even have their sign reversed, hang on the gap, and on giving electrons and holes the same relaxation time. r²SCAN usually makes a gap too narrow.", "The bands have a gap of 0.67 eV, against a gap of 0.67 eV without spin–orbit coupling.", "Within 0.3 eV of their top, the valence bands have maxima at Γ (one valley), at Γ (one valley, 0.02 eV lower) and at a point near k = (0, 0, 0.42) (one valley, 0.21 eV lower). Here k is in the reciprocal axes of the conventional cell. Valleys with a barrier of under 15 meV between them count as one. Where two bands cross, the interpolation can make the crossing look like a valley.", "The sums count the calculated bands' states within 1.2 eV of the band edges, with BoltzTraP2's limit on the Fermi function's argument (fd._FD_XMAX) set to 60. For the second set, our script finds the mean squared velocity at each energy in bins of 0.005 meV, on up to eight randomly shifted k-meshes.", "BoltzTraP2 interpolated the bands from 566 k-points that symmetry leaves distinct, and misses further points near the edges by about 1 meV. The crystal's lattice planes lie up to 9.6 Å apart, so each k-point near a band edge was put on a line of 12 across the zone, at right angles to those planes. As a check, the sums were repeated with lines of half as many, and with a Fourier series that is smoother from one line to the next, each time with other random shifts. That changes the given tables of Seebeck coefficients and conductivities by 2% or less, with a coefficient's size taken as at least 86 μV/K and at most 500.", "The undoped values hang on the gap, and the coefficient above all on the assumption that electrons and holes have the same relaxation time. At 600 K they hold only for a perfect crystal, since a real one's defects can outnumber so few carriers. At 300 K so few carriers cross the gap that they aren't given.", "The remaining notes are on the crystal's structure and ground state.", "At its size, the gap in r²SCAN is typically 20 to 40% too narrow, by our tests, and can be under half the real one."]}, "run_times": {"this_property": ["r²SCAN+SOC single point with band energies, 6 runs (12 atoms, 54 k-points): from 22 s (bands at 28 k-points) to 4.4 min (bands at 185 k-points) on 16 vCPUs, summing to 10 min.", "BoltzTraP2, band interpolation and Boltzmann transport, 3 runs (12 atoms, 17 bands): from 19 s to 33 s (both of those: 566 irreducible k-points) on 4 vCPUs (AMD EPYC), summing to 84 s.", "BoltzTraP2, band interpolation and search for valleys (12 atoms, 17 bands, 202 irreducible k-points): 5 s on 4 vCPUs (Intel Xeon).", "Together these used 2.8 vCPU-hours."]}}